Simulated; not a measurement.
{"formula": "VCr2Ga", "space_group": "Ama2", "property": "band gap", "method": {"name": "HSE06, without phonons or spin–orbit coupling", "program": "dft", "known_error": "In our tests HSE06 closed several narrow gaps, of up to 0.3 eV, and an optical one of 0.75 eV. A zero can also be false where the real crystal has a lower symmetry."}, "notes": ["The remaining notes are on the crystal's structure and ground state.", "r²SCAN puts the magnetic metals Cr, Fe and Co too low in energy beside many of their compounds, so one that has been made can seem unstable, most of all where that element is among its competing phases.", "r²SCAN can give a metal moments that are too large, or that the real one lacks, and can choose the wrong order.", "r²SCAN's large moments on Cr made several metals' volumes over 5% too large in our tests."], "caution": "The crystal's structure or ground state is in some doubt; see the notes after the results.", "structure": {"cell": {"a": 4.832, "b": 6.831, "c": 6.81}, "sites": [["V", "4b", 0.25, 0.1248, 0], ["Cr", "4a", 0, 0, 0.3772], ["Cr", "4b", 0.25, 0.3699, 0.2592], ["Ga", "4b", 0.25, 0.2459, 0.6293]], "relaxed_in": "r²SCAN", "starting_structure": "a calculated one from the Open Quantum Materials Database"}, "values": {"band_gap_eV": 0.0}, "ground_state": {"method": "r²SCAN", "program": "dft", "energy_above_hull_meV_per_atom": 59, "band_gap_eV": 0.0, "magnetic_order": "ferrimagnetic", "kind_of_order_is_decided_in_this_method": false}, "notes_on_the_results": {"notes": ["Neither spin has a gap at the Fermi level in HSE06.", "The remaining notes are on the crystal's structure and ground state.", "Another structure of this formula, one built by analogy with a form of Mn₂VGa, in space group Fm-3m, lies 43 meV per atom below the crystal.", "The magnetic order is undecided, since the lowest states are too close to rank with confidence.", "In its magnetic order, a distortion strains the crystal by up to 0.6% and shifts atoms by up to 0.06 Å, which is averaged out in the structure that is given."]}, "run_times": {"this_property": ["HSE06 single point with band energies (8 atoms, 128 k-points, bands at 7 k-points, spin-polarised): 13 min on 16 vCPUs (AMD EPYC).", "HSE06 single point (8 atoms, 128 k-points, spin-polarised): 2.8 min on 16 vCPUs (AMD EPYC).", "Together these used 4.1 vCPU-hours."]}}